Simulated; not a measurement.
{"pair": "Y–Tl", "atomic_numbers": [39, 81], "series": ["Short-range repulsion between Y and another atom", "Short-range repulsion between Tl and another atom"], "about": "The energy of two neutral atoms as they're pushed together, over that of the separate atoms in the same method. It sets how an ion scatters and slows in plasma etching, sputtering and implantation. Each value is that of the lowest electronic state found with the nuclei at rest. A real collision can be too fast to stay in that state, and can eject electrons, and in a solid the neighbours change the last few eV.", "method": "All-electron calculations in PySCF, spin-unrestricted, with scalar relativity (spin-free X2C), Gaussian nuclei, density fitting and no spin–orbit coupling. The basis is Dyall's uncontracted all-electron triple-zeta one, to which we added even-tempered diffuse functions, and d and f functions in its gaps. It has no counterpoise correction. Of the functionals, r²SCAN is the main one, and only ωB97M-V has a term for dispersion.", "search": "At each distance r²SCAN searched the spins and the numbers of filled σ, π, δ and φ orbitals, in the like double-zeta basis, with real orbitals and the symmetry C2v. It moved one electron at a time, tried the neighbouring distances' configurations and orbitals, and tried opposite spins on the two atoms. The other methods ranked up to twelve of its configurations within 2 eV of its lowest, in that basis. Its own lowest few and each of theirs were then run in the triple-zeta basis, where each method gives its lowest. They all start from r²SCAN's orbitals, so they can miss a state that it puts higher or lacks, as where Hartree–Fock would part the two spins further, or slide into another of the same symmetry. No solution's stability was tested, so one may be a saddle point, and too high. For each free atom, up to eight within 2 eV were run in every method. A d-block atom was also run from every high-spin filling of its s and d orbitals, and of their hybrids. Under about 100 eV, Hartree–Fock then made a like search of its own for the pair, and gives the lower of its two results. MP2 and CCSD(T) weren't run on that search's states.", "correlated_methods": "CCSD(T) is unrestricted MP2 in the triple-zeta basis, plus the difference between CCSD(T) and MP2 in the double-zeta one, without its highest empty orbitals. For the pair it's the lowest over the configurations that are lowest in r²SCAN, ωB97M-V or MP2. A run with an amplitude over 0.6 has broken down, and isn't counted, for the pair or for an atom. CCSD(T) also needs the same Hartree–Fock determinant in both bases. So under 100 eV it isn't given where a jump in the difference between their MP2 correlation energies suggests otherwise, as at about 0.2% of points. MP2 and CCSD(T) correlate the outer 24 of the 120 electrons, and are given only at distances where a gap still lies between those and the rest. In MP2 tests of four heavy pairs that freeze shallow shells, that raised the repulsion by up to 4% at 20 to 110 eV, and by up to 16% at a few eV.", "formulas": "ZBL, Kr–C and Molière aren't calculations of this pair. They're the general screened Coulomb formulas that simulators of sputtering and implantation use, with the last two on Firsov's screening length, as in SDTrimSP's manual (Mutzke et al., report IPP 2019-02).", "numerical_checks": "A sample of 89 pairs was searched again, about twice as widely. Atoms with open d shells are the hardest to search, and there is one such atom in 39 of those pairs, and two in 14. Of the sample's 1845 distances, the second search was over 0.05 eV lower at 5 (at worst by 0.08 eV, for Mg–La at 2.2 Å, or 4% of its energy of 2.11 eV), and the first at 4 (at worst by 0.12 eV, for Br–Zr at 2 Å, or 7.1% of its energy of -1.67 eV). At 24 test geometries of 12 pairs, a much finer grid, exact integrals on the same density, and dropping fewer nearly dependent functions each moved r²SCAN's repulsion by at most 0.004 eV, and at most 0.7%.", "lab_check": "This sort of pair hasn't been checked against measurements, which we have only for pairs of noble gases. Pairs of noble gases missed our check against 26 curves of 14 pairs, which were fitted to the scattering of fast beams between 1954 and 1974, and mostly come from one review (Leonas, Sov. Phys. Usp. 15, 266 (1973)). At the middles of those curves, from 0.4 to 78 eV, r²SCAN's closest approach is off by a mean 5.4% (the mark was 5%, the signed mean is +3.7% and the worst 13%), CCSD(T)'s by 5.4% and the ZBL formula's by 9.7%. In its changes between pairs, of a mean 0.61 Å, r²SCAN is off by 21% (the mark was a third), with the right sign in 219 of the 222 over 0.1 Å.", "doubts": ["All the methods lack spin–orbit coupling, which is strong in Tl. In rough tests of six pairs with W, Pt, Pb or Bi (smeared r²SCAN without spin, in the double-zeta basis), it raised the repulsion by 8 to 48% at 2 to 5 eV, and moved it by up to 5% near 35 eV, and by at most 0.6% over 200 eV. So the last few eV are probably too low, and the free atom's spin needn't be the real one's.", "Some of these results are doubtful; see the notes after them."], "free_atoms_in_r²SCAN": {"Y": {"spin": 1, "highest_filled_level_eV": -3.2}, "Tl": {"spin": 1, "highest_filled_level_eV": -2.89}}, "energies_eV": [{"distance_Å": 0.35, "r²SCAN": 10663.3, "LDA": 10636.7, "PBE0": 10657.3, "ωB97M-V": 10663.1, "Hartree–Fock": 10682.3, "ZBL": 11491.1, "Kr–C": 10233.2, "Molière": 11756.3}, {"distance_Å": 0.4, "r²SCAN": 7352.6, "LDA": 7330.7, "PBE0": 7347.5, "ωB97M-V": 7352.6, "Hartree–Fock": 7366.9, "ZBL": 7890.6, "Kr–C": 6952.4, "Molière": 8356.1}, {"distance_Å": 0.45, "r²SCAN": 5154.4, "LDA": 5136.7, "PBE0": 5150.0, "ωB97M-V": 5154.4, "Hartree–Fock": 5164.7, "MP2": 5159.0, "CCSD(T)": 5160.5, "ZBL": 5572.5, "Kr–C": 4852.9, "Molière": 6063.0}, {"distance_Å": 0.5, "r²SCAN": 3676.3, "LDA": 3662.4, "PBE0": 3673.1, "ωB97M-V": 3676.5, "Hartree–Fock": 3683.5, "MP2": 3677.6, "CCSD(T)": 3679.0, "ZBL": 4025.7, "Kr–C": 3463.9, "Molière": 4466.4}, {"distance_Å": 0.6, "r²SCAN": 2013.4, "LDA": 2003.2, "PBE0": 2011.3, "ωB97M-V": 2013.7, "Hartree–Fock": 2019.7, "MP2": 2014.1, "CCSD(T)": 2015.5, "ZBL": 2214.7, "Kr–C": 1860.7, "Molière": 2503.3}, {"distance_Å": 0.7, "r²SCAN": 1184.0, "LDA": 1175.8, "PBE0": 1182.6, "ωB97M-V": 1184.3, "Hartree–Fock": 1190.4, "MP2": 1185.1, "CCSD(T)": 1186.3, "ZBL": 1284.4, "Kr–C": 1054.1, "Molière": 1446.1}, {"distance_Å": 0.8, "r²SCAN": 714.7, "LDA": 708.1, "PBE0": 713.6, "ωB97M-V": 715.0, "Hartree–Fock": 720.4, "MP2": 715.6, "CCSD(T)": 716.8, "ZBL": 774.8, "Kr–C": 620.2, "Molière": 853.3}, {"distance_Å": 0.9, "r²SCAN": 439.1, "LDA": 434.0, "PBE0": 438.3, "ωB97M-V": 439.3, "Hartree–Fock": 443.7, "MP2": 439.4, "CCSD(T)": 440.5, "ZBL": 482.3, "Kr–C": 375.0, "Molière": 511.6}, {"distance_Å": 1.0, "r²SCAN": 277.2, "LDA": 273.2, "PBE0": 276.6, "ωB97M-V": 277.4, "Hartree–Fock": 281.2, "MP2": 277.1, "CCSD(T)": 278.2, "ZBL": 308.3, "Kr–C": 231.3, "Molière": 310.6}, {"distance_Å": 1.1, "r²SCAN": 180.1, "LDA": 176.8, "PBE0": 179.7, "ωB97M-V": 180.3, "Hartree–Fock": 183.7, "MP2": 179.8, "CCSD(T)": 180.9, "ZBL": 201.7, "Kr–C": 144.8, "Molière": 190.5}, {"distance_Å": 1.2, "r²SCAN": 119.7, "LDA": 117.0, "PBE0": 119.5, "ωB97M-V": 120.1, "Hartree–Fock": 123.0, "MP2": 119.5, "CCSD(T)": 120.6, "ZBL": 134.7, "Kr–C": 91.67, "Molière": 117.8}, {"distance_Å": 1.3, "r²SCAN": 80.92, "LDA": 78.59, "PBE0": 80.83, "ωB97M-V": 81.42, "Hartree–Fock": 83.96, "MP2": 80.82, "CCSD(T)": 81.94, "ZBL": 91.7, "Kr–C": 58.56, "Molière": 73.33}, {"distance_Å": 1.4, "r²SCAN": 55.36, "LDA": 53.28, "PBE0": 55.36, "ωB97M-V": 55.89, "Hartree–Fock": 58.21, "MP2": 55.31, "CCSD(T)": 56.41, "ZBL": 63.49, "Kr–C": 37.68, "Molière": 45.93}, {"distance_Å": 1.5, "r²SCAN": 38.12, "LDA": 36.24, "PBE0": 38.19, "ωB97M-V": 38.66, "Hartree–Fock": 40.85, "MP2": 38.13, "CCSD(T)": 39.08, "ZBL": 44.65, "Kr–C": 24.39, "Molière": 28.92}, {"distance_Å": 1.6, "r²SCAN": 26.29, "LDA": 24.57, "PBE0": 26.38, "ωB97M-V": 26.82, "Hartree–Fock": 28.94, "MP2": 26.36, "CCSD(T)": 27.17, "ZBL": 31.84, "Kr–C": 15.86, "Molière": 18.29}, {"distance_Å": 1.8, "r²SCAN": 12.3, "LDA": 10.9, "PBE0": 12.43, "ωB97M-V": 12.82, "Hartree–Fock": 14.73, "MP2": 12.41, "CCSD(T)": 13.05, "ZBL": 16.79, "Kr–C": 6.791, "Molière": 7.397}, {"distance_Å": 2.0, "r²SCAN": 5.363, "LDA": 4.25, "PBE0": 5.513, "ωB97M-V": 5.883, "Hartree–Fock": 7.452, "MP2": 5.526, "CCSD(T)": 6.002, "ZBL": 9.197, "Kr–C": 2.946, "Molière": 3.029}, {"distance_Å": 2.2, "r²SCAN": 1.882, "LDA": 0.982, "PBE0": 2.042, "ωB97M-V": 2.288, "Hartree–Fock": 3.505, "MP2": 2.115, "CCSD(T)": 2.249, "ZBL": 5.188, "Kr–C": 1.291, "Molière": 1.253}, {"distance_Å": 2.4, "r²SCAN": -0.052, "LDA": -0.783, "PBE0": 0.11, "ωB97M-V": 0.41, "Hartree–Fock": 1.334, "MP2": 0.327, "CCSD(T)": 0.287, "ZBL": 2.991, "Kr–C": 0.57, "Molière": 0.523}, {"distance_Å": 2.6, "r²SCAN": -0.977, "LDA": -1.608, "PBE0": -0.829, "ωB97M-V": -0.48, "Hartree–Fock": 0.171, "MP2": -0.501, "CCSD(T)": -0.652, "ZBL": 1.753, "Kr–C": 0.254, "Molière": 0.22}], "closest_approach": {"about": "The turning point of a head-on collision with that energy in the centre-of-mass frame, by interpolating each method's energies.", "values": [{"energy_eV": 1, "distance_Å": {"r²SCAN": 2.275, "LDA": 2.198, "PBE0": 2.291, "ωB97M-V": 2.321, "Hartree–Fock": 2.44, "MP2": 2.307, "CCSD(T)": 2.31, "ZBL": 2.815, "Kr–C": 2.262, "Molière": 2.251}, "formulas'_errors_in_%_of_r²SCAN's_distance": {"ZBL": 23.7, "Kr–C": -0.6, "Molière": -1.0}, "of_the_methods_but_Hartree–Fock": {"spread_in_%_of_r²SCAN's_distance": 5.4, "against_ZBL": "all stop the atoms closer together"}}, {"energy_eV": 3, "distance_Å": {"r²SCAN": 2.122, "LDA": 2.062, "PBE0": 2.132, "ωB97M-V": 2.149, "Hartree–Fock": 2.237, "MP2": 2.135, "CCSD(T)": 2.149, "ZBL": 2.399, "Kr–C": 1.996, "Molière": 2.002}, "formulas'_errors_in_%_of_r²SCAN's_distance": {"ZBL": 13.1, "Kr–C": -5.9, "Molière": -5.6}, "of_the_methods_but_Hartree–Fock": {"spread_in_%_of_r²SCAN's_distance": 4.1, "against_ZBL": "all stop the atoms closer together"}}, {"energy_eV": 10, "distance_Å": {"r²SCAN": 1.852, "LDA": 1.82, "PBE0": 1.856, "ωB97M-V": 1.866, "Hartree–Fock": 1.915, "MP2": 1.855, "CCSD(T)": 1.871, "ZBL": 1.972, "Kr–C": 1.708, "Molière": 1.733}, "formulas'_errors_in_%_of_r²SCAN's_distance": {"ZBL": 6.4, "Kr–C": -7.8, "Molière": -6.4}, "of_the_methods_but_Hartree–Fock": {"spread_in_%_of_r²SCAN's_distance": 2.8, "against_ZBL": "all stop the atoms closer together"}}, {"energy_eV": 30, "distance_Å": {"r²SCAN": 1.565, "LDA": 1.549, "PBE0": 1.565, "ωB97M-V": 1.569, "Hartree–Fock": 1.59, "MP2": 1.565, "CCSD(T)": 1.573, "ZBL": 1.618, "Kr–C": 1.452, "Molière": 1.492}, "formulas'_errors_in_%_of_r²SCAN's_distance": {"ZBL": 3.4, "Kr–C": -7.2, "Molière": -4.6}, "of_the_methods_but_Hartree–Fock": {"spread_in_%_of_r²SCAN's_distance": 1.5, "against_ZBL": "all stop the atoms closer together"}}, {"energy_eV": 100, "distance_Å": {"r²SCAN": 1.245, "LDA": 1.239, "PBE0": 1.245, "ωB97M-V": 1.247, "Hartree–Fock": 1.254, "MP2": 1.245, "CCSD(T)": 1.248, "ZBL": 1.277, "Kr–C": 1.181, "Molière": 1.234}, "formulas'_errors_in_%_of_r²SCAN's_distance": {"ZBL": 2.5, "Kr–C": -5.2, "Molière": -0.9}, "of_the_methods_but_Hartree–Fock": {"spread_in_%_of_r²SCAN's_distance": 0.7, "against_ZBL": "all stop the atoms closer together"}}, {"energy_eV": 300, "distance_Å": {"r²SCAN": 0.982, "LDA": 0.979, "PBE0": 0.982, "ωB97M-V": 0.983, "Hartree–Fock": 0.985, "MP2": 0.982, "CCSD(T)": 0.983, "ZBL": 1.006, "Kr–C": 0.946, "Molière": 1.007}, "formulas'_errors_in_%_of_r²SCAN's_distance": {"ZBL": 2.4, "Kr–C": -3.7, "Molière": 2.5}, "of_the_methods_but_Hartree–Fock": {"spread_in_%_of_r²SCAN's_distance": 0.4, "against_ZBL": "all stop the atoms closer together"}}, {"energy_eV": 1000, "distance_Å": {"r²SCAN": 0.733, "LDA": 0.731, "PBE0": 0.733, "ωB97M-V": 0.733, "Hartree–Fock": 0.734, "MP2": 0.733, "CCSD(T)": 0.733, "ZBL": 0.749, "Kr–C": 0.71, "Molière": 0.77}, "formulas'_errors_in_%_of_r²SCAN's_distance": {"ZBL": 2.1, "Kr–C": -3.2, "Molière": 5.0}, "of_the_methods_but_Hartree–Fock": {"spread_in_%_of_r²SCAN's_distance": 0.3, "against_ZBL": "all stop the atoms closer together"}}, {"energy_eV": 3000, "distance_Å": {"r²SCAN": 0.532, "LDA": 0.531, "PBE0": 0.532, "ωB97M-V": 0.532, "Hartree–Fock": 0.532, "MP2": 0.532, "CCSD(T)": 0.532, "ZBL": 0.548, "Kr–C": 0.522, "Molière": 0.568}, "formulas'_errors_in_%_of_r²SCAN's_distance": {"ZBL": 3.0, "Kr–C": -1.9, "Molière": 6.8}, "of_the_methods_but_Hartree–Fock": {"spread_in_%_of_r²SCAN's_distance": 0.1, "against_ZBL": "all stop the atoms closer together"}}]}, "momentum_transfer_cross_section": {"about": "The classical scattering integral of 1 − cos θ over the impact area, at that energy in the centre-of-mass frame, by our own quadrature. A calculated curve counts only where it's positive, so the pair's attraction is left out. The nuclear stopping is the energy that the moving atom loses to one at rest, integrated over the impact area, and so is that area times half its loss in a head-on collision. It's for the elements' mean masses, and leaves out electronic stopping.", "values": [{"energy_eV": 100, "area_Å²": {"r²SCAN": 5.64, "LDA": 5.57, "PBE0": 5.64, "ωB97M-V": 5.65, "Hartree–Fock": 5.73, "MP2": 5.63, "CCSD(T)": 5.67, "ZBL": 5.89, "Kr–C": 4.96, "Molière": 5.35}, "formulas'_errors_in_%_of_r²SCAN's_area": {"ZBL": 4.4, "Kr–C": -12.1, "Molière": -5.1}, "nuclear_stopping": {"Y on Tl": {"energy_in_the_laboratory_eV": 144, "eV_Å²": {"r²SCAN": 342.0, "ZBL": 357.0}}, "Tl on Y": {"energy_in_the_laboratory_eV": 330, "eV_Å²": {"r²SCAN": 786.0, "ZBL": 821.0}}}}, {"energy_eV": 300, "area_Å²": {"r²SCAN": 3.56, "LDA": 3.54, "PBE0": 3.56, "ωB97M-V": 3.56, "Hartree–Fock": 3.58, "MP2": 3.56, "CCSD(T)": 3.57, "ZBL": 3.72, "Kr–C": 3.26, "Molière": 3.65}, "formulas'_errors_in_%_of_r²SCAN's_area": {"ZBL": 4.5, "Kr–C": -8.4, "Molière": 2.4}, "nuclear_stopping": {"Y on Tl": {"energy_in_the_laboratory_eV": 431, "eV_Å²": {"r²SCAN": 648.0, "ZBL": 677.0}}, "Tl on Y": {"energy_in_the_laboratory_eV": 990, "eV_Å²": {"r²SCAN": 1490.0, "ZBL": 1560.0}}}}, {"energy_eV": 1000, "area_Å²": {"r²SCAN": 2.04, "LDA": 2.03, "PBE0": 2.03, "ωB97M-V": 2.04, "Hartree–Fock": 2.04, "MP2": 2.04, "CCSD(T)": 2.04, "ZBL": 2.12, "Kr–C": 1.9, "Molière": 2.21}, "formulas'_errors_in_%_of_r²SCAN's_area": {"ZBL": 4.2, "Kr–C": -6.6, "Molière": 8.6}, "nuclear_stopping": {"Y on Tl": {"energy_in_the_laboratory_eV": 1435, "eV_Å²": {"r²SCAN": 1230.0, "ZBL": 1290.0}}, "Tl on Y": {"energy_in_the_laboratory_eV": 3299, "eV_Å²": {"r²SCAN": 2840.0, "ZBL": 2960.0}}}}, {"energy_eV": 3000, "area_Å²": {"r²SCAN": 1.12, "LDA": 1.12, "PBE0": 1.12, "ωB97M-V": 1.12, "Hartree–Fock": 1.12, "MP2": 1.12, "CCSD(T)": 1.12, "ZBL": 1.18, "Kr–C": 1.07, "Molière": 1.27}, "formulas'_errors_in_%_of_r²SCAN's_area": {"ZBL": 5.3, "Kr–C": -4.6, "Molière": 13.1}, "nuclear_stopping": {"Y on Tl": {"energy_in_the_laboratory_eV": 4305, "eV_Å²": {"r²SCAN": 2040.0, "ZBL": 2140.0}}, "Tl on Y": {"energy_in_the_laboratory_eV": 9897, "eV_Å²": {"r²SCAN": 4680.0, "ZBL": 4930.0}}}}]}, "electronic_states": {"about": "In r²SCAN. The screening is the energy as a share of the bare nuclei's repulsion. The spin is the excess of electrons with one spin over those with the other, or 2S. Where S² is well over S(S + 1), the determinant mixes several spin states, and its spin needn't be the true ground state's. Other methods' spins are given where their lowest configuration's differs. A dipole is positive if the second atom's end is. The next configuration's energy is over the lowest's, and is given only where one that was run lies within 1 eV. It has to differ in its numbers of σ, π, δ or φ electrons, or of doubly filled orbitals.", "values": [{"distance_Å": 0.35, "screening": 0.082, "electrons": "40 σ, 48 π, 24 δ, 8 φ", "spin": 0, "S²": 0.0, "highest_filled_level_eV": -3.04, "dipole_D": -1.06, "spin_in_other_methods": {"Hartree–Fock": 2}, "next_configuration_eV": 0.34, "starts_tried": 19}, {"distance_Å": 0.4, "screening": 0.0647, "electrons": "42 σ, 49 π, 22 δ, 7 φ", "spin": 4, "S²": 6.02, "highest_filled_level_eV": -2.44, "dipole_D": -4.5, "spin_in_other_methods": {"Hartree–Fock": 6}, "next_configuration_eV": 0.65, "starts_tried": 27}, {"distance_Å": 0.45, "screening": 0.051, "electrons": "42 σ, 50 π, 22 δ, 6 φ", "spin": 6, "S²": 12.01, "highest_filled_level_eV": -2.6, "dipole_D": -1.21, "next_configuration_eV": 0.9, "starts_tried": 28}, {"distance_Å": 0.5, "screening": 0.0404, "electrons": "43 σ, 50 π, 23 δ, 4 φ", "spin": 4, "S²": 6.01, "highest_filled_level_eV": -3.06, "dipole_D": -1.84, "next_configuration_eV": 0.24, "starts_tried": 32}, {"distance_Å": 0.6, "screening": 0.0266, "electrons": "44 σ, 50 π, 22 δ, 4 φ", "spin": 4, "S²": 6.02, "highest_filled_level_eV": -3.4, "dipole_D": -4.98, "next_configuration_eV": 0.44, "starts_tried": 18}, {"distance_Å": 0.7, "screening": 0.0182, "electrons": "44 σ, 51 π, 21 δ, 4 φ", "spin": 2, "S²": 2.01, "highest_filled_level_eV": -3.64, "dipole_D": -5.77, "spin_in_other_methods": {"LDA": 0, "ωB97M-V": 0, "MP2": 0, "CCSD(T)": 0}, "next_configuration_eV": 0.07, "starts_tried": 20}, {"distance_Å": 0.8, "screening": 0.0126, "electrons": "44 σ, 52 π, 20 δ, 4 φ", "spin": 0, "S²": 0.0, "highest_filled_level_eV": -4.07, "dipole_D": -6.32, "next_configuration_eV": 0.36, "starts_tried": 20}, {"distance_Å": 0.9, "screening": 0.00869, "electrons": "44 σ, 52 π, 20 δ, 4 φ", "spin": 0, "S²": 0.0, "highest_filled_level_eV": -3.97, "dipole_D": -6.51, "next_configuration_eV": 0.4, "starts_tried": 18}, {"distance_Å": 1.0, "screening": 0.00609, "electrons": "44 σ, 52 π, 20 δ, 4 φ", "spin": 0, "S²": 0.0, "highest_filled_level_eV": -3.93, "dipole_D": -7.04, "next_configuration_eV": 0.23, "starts_tried": 18}, {"distance_Å": 1.1, "screening": 0.00436, "electrons": "44 σ, 52 π, 20 δ, 4 φ", "spin": 0, "S²": 0.0, "highest_filled_level_eV": -3.86, "dipole_D": -7.68, "spin_in_other_methods": {"Hartree–Fock": 2}, "next_configuration_eV": 0.0, "starts_tried": 19}, {"distance_Å": 1.2, "screening": 0.00316, "electrons": "44 σ, 51 π, 21 δ, 4 φ", "spin": 2, "S²": 2.01, "highest_filled_level_eV": -3.55, "dipole_D": -5.87, "spin_in_other_methods": {"LDA": 0, "ωB97M-V": 0, "Hartree–Fock": 4, "MP2": 0, "CCSD(T)": 0}, "next_configuration_eV": 0.18, "starts_tried": 20}, {"distance_Å": 1.3, "screening": 0.00231, "electrons": "44 σ, 51 π, 21 δ, 4 φ", "spin": 2, "S²": 2.01, "highest_filled_level_eV": -3.56, "dipole_D": -5.93, "spin_in_other_methods": {"ωB97M-V": 0, "Hartree–Fock": 4, "MP2": 0, "CCSD(T)": 0}, "next_configuration_eV": 0.19, "starts_tried": 20}, {"distance_Å": 1.4, "screening": 0.0017, "electrons": "44 σ, 51 π, 21 δ, 4 φ", "spin": 2, "S²": 2.01, "highest_filled_level_eV": -3.62, "dipole_D": -5.55, "spin_in_other_methods": {"ωB97M-V": 0, "Hartree–Fock": 4, "MP2": 0, "CCSD(T)": 0}, "next_configuration_eV": 0.07, "starts_tried": 22}, {"distance_Å": 1.5, "screening": 0.00126, "electrons": "45 σ, 51 π, 20 δ, 4 φ", "spin": 2, "S²": 2.01, "highest_filled_level_eV": -3.67, "dipole_D": -4.95, "spin_in_other_methods": {"Hartree–Fock": 4, "MP2": 0}, "next_configuration_eV": 0.04, "starts_tried": 20}, {"distance_Å": 1.6, "screening": 0.000925, "electrons": "45 σ, 51 π, 20 δ, 4 φ", "spin": 2, "S²": 2.01, "highest_filled_level_eV": -3.68, "dipole_D": -4.34, "spin_in_other_methods": {"Hartree–Fock": 4}, "next_configuration_eV": 0.09, "starts_tried": 20}, {"distance_Å": 1.8, "screening": 0.000487, "electrons": "45 σ, 51 π, 20 δ, 4 φ", "spin": 2, "S²": 2.01, "highest_filled_level_eV": -3.59, "dipole_D": -3.37, "spin_in_other_methods": {"Hartree–Fock": 4}, "next_configuration_eV": 0.24, "starts_tried": 19}, {"distance_Å": 2.0, "screening": 0.000236, "electrons": "45 σ, 51 π, 20 δ, 4 φ", "spin": 2, "S²": 2.02, "highest_filled_level_eV": -3.42, "dipole_D": -2.79, "spin_in_other_methods": {"Hartree–Fock": 4}, "next_configuration_eV": 0.24, "starts_tried": 19}, {"distance_Å": 2.2, "screening": 9.1e-05, "electrons": "46 σ, 50 π, 20 δ, 4 φ", "spin": 2, "S²": 2.5, "highest_filled_level_eV": -3.84, "dipole_D": -0.72, "spin_in_other_methods": {"Hartree–Fock": 4}, "next_configuration_eV": 0.05, "starts_tried": 20}, {"distance_Å": 2.4, "screening": -2.72e-06, "electrons": "46 σ, 50 π, 20 δ, 4 φ", "spin": 2, "S²": 2.49, "highest_filled_level_eV": -3.87, "dipole_D": -1.19, "next_configuration_eV": 0.26, "starts_tried": 20}, {"distance_Å": 2.6, "screening": -5.58e-05, "electrons": "46 σ, 50 π, 20 δ, 4 φ", "spin": 2, "S²": 2.44, "highest_filled_level_eV": -3.91, "dipole_D": -1.39, "next_configuration_eV": 0.34, "starts_tried": 21}]}, "convergence_with_the_basis": [{"distance_Å": 0.5, "r²SCAN_eV": {"double_zeta": 3702.3, "triple_zeta": 3676.3, "quadruple_zeta": 3670.3}, "triple_over_quadruple_in_%": 0.2}, {"distance_Å": 1.0, "r²SCAN_eV": {"double_zeta": 280.2, "triple_zeta": 277.2, "quadruple_zeta": 276.0}, "triple_over_quadruple_in_%": 0.4}, {"distance_Å": 1.6, "r²SCAN_eV": {"double_zeta": 26.62, "triple_zeta": 26.29, "quadruple_zeta": 26.1}, "triple_over_quadruple_in_%": 0.7}, {"distance_Å": 2.2, "r²SCAN_eV": {"double_zeta": 1.873, "triple_zeta": 1.882, "quadruple_zeta": 1.856}, "triple_over_quadruple_in_%": 1.4}], "against_VASP": {"about": "How close VASP's PAW files can come. These are other runs than those above: r²SCAN without spin and with Fermi smearing of 0.3 eV, for the pair and its atoms, so that both codes treat spin and occupations alike. The values are free energies. VASP had its PBE-made files, a cubic box of 11 Å and the stated cutoff. Its error is against PySCF with all electrons, and includes those of its frozen cores, its overlapping spheres, its cutoff and its box, and that of PySCF's basis. The box's reached 3.5% in tests with Cs, at 3 eV. VASP's error is given as a percentage only where the all-electron repulsion is over 3 eV. A null is a run that didn't converge or finish, as VASP's may not where its spheres overlap far.", "values": [{"distance_Å": 1.1, "all_electrons_eV": 180.0, "VASP_eV": {"Y_sv and Tl at 400 eV": 58.57, "Y_sv and Tl_d at 400 eV": 130.2, "Y_sv_GW and Tl_sv_GW at 900 eV": 188.2}, "error_in_%": {"Y_sv and Tl at 400 eV": -67.5, "Y_sv and Tl_d at 400 eV": -27.7, "Y_sv_GW and Tl_sv_GW at 900 eV": 4.6}}, {"distance_Å": 1.2, "all_electrons_eV": 119.7, "VASP_eV": {"Y_sv and Tl at 400 eV": 44.28, "Y_sv and Tl_d at 400 eV": 87.72, "Y_sv_GW and Tl_sv_GW at 900 eV": 123.9}, "error_in_%": {"Y_sv and Tl at 400 eV": -63.0, "Y_sv and Tl_d at 400 eV": -26.7, "Y_sv_GW and Tl_sv_GW at 900 eV": 3.6}}, {"distance_Å": 1.3, "all_electrons_eV": 80.92, "VASP_eV": {"Y_sv and Tl at 400 eV": 34.74, "Y_sv and Tl_d at 400 eV": 64.78, "Y_sv_GW and Tl_sv_GW at 900 eV": 82.88}, "error_in_%": {"Y_sv and Tl at 400 eV": -57.1, "Y_sv and Tl_d at 400 eV": -20.0, "Y_sv_GW and Tl_sv_GW at 900 eV": 2.4}}, {"distance_Å": 1.4, "all_electrons_eV": 55.36, "VASP_eV": {"Y_sv and Tl at 400 eV": 29.02, "Y_sv and Tl_d at 400 eV": 49.4, "Y_sv_GW and Tl_sv_GW at 900 eV": 56.19}, "error_in_%": {"Y_sv and Tl at 400 eV": -47.6, "Y_sv and Tl_d at 400 eV": -10.8, "Y_sv_GW and Tl_sv_GW at 900 eV": 1.5}}, {"distance_Å": 1.5, "all_electrons_eV": 38.12, "VASP_eV": {"Y_sv and Tl at 400 eV": 25.59, "Y_sv and Tl_d at 400 eV": 36.56, "Y_sv_GW and Tl_sv_GW at 900 eV": 38.4}, "error_in_%": {"Y_sv and Tl at 400 eV": -32.9, "Y_sv and Tl_d at 400 eV": -4.1, "Y_sv_GW and Tl_sv_GW at 900 eV": 0.7}}, {"distance_Å": 1.6, "all_electrons_eV": 26.29, "VASP_eV": {"Y_sv and Tl at 400 eV": 22.53, "Y_sv and Tl_d at 400 eV": 26.14, "Y_sv_GW and Tl_sv_GW at 900 eV": 26.34}, "error_in_%": {"Y_sv and Tl at 400 eV": -14.3, "Y_sv and Tl_d at 400 eV": -0.6, "Y_sv_GW and Tl_sv_GW at 900 eV": 0.2}}, {"distance_Å": 1.8, "all_electrons_eV": 12.33, "VASP_eV": {"Y_sv and Tl at 400 eV": 14.4, "Y_sv and Tl_d at 400 eV": 12.49, "Y_sv_GW and Tl_sv_GW at 900 eV": 12.31}, "error_in_%": {"Y_sv and Tl at 400 eV": 16.8, "Y_sv and Tl_d at 400 eV": 1.2, "Y_sv_GW and Tl_sv_GW at 900 eV": -0.2}}, {"distance_Å": 2.0, "all_electrons_eV": 5.422, "VASP_eV": {"Y_sv and Tl at 400 eV": 7.134, "Y_sv and Tl_d at 400 eV": 5.503, "Y_sv_GW and Tl_sv_GW at 900 eV": 5.413}, "error_in_%": {"Y_sv and Tl at 400 eV": 31.6, "Y_sv and Tl_d at 400 eV": 1.5, "Y_sv_GW and Tl_sv_GW at 900 eV": -0.2}}, {"distance_Å": 2.2, "all_electrons_eV": 1.976, "VASP_eV": {"Y_sv and Tl at 400 eV": 2.775, "Y_sv and Tl_d at 400 eV": 2.032, "Y_sv_GW and Tl_sv_GW at 900 eV": 1.983}}, {"distance_Å": 2.4, "all_electrons_eV": 0.257, "VASP_eV": {"Y_sv and Tl at 400 eV": 0.567, "Y_sv and Tl_d at 400 eV": 0.3, "Y_sv_GW and Tl_sv_GW at 900 eV": 0.28}}]}, "notes_on_the_results": {"doubts": ["At 2.2 Å a coupled-cluster amplitude is over 0.25, so one determinant describes the pair poorly, and MP2 and CCSD(T) are less sure there."]}, "run_times": ["a free atom's levels in PySCF, in r²SCAN and then Hartree–Fock, to choose its frozen core, 2 runs (1 atoms): 4 to 9 s each on 16 vCPUs (AMD EPYC).", "all-electron runs of a free atom in PySCF: a search of its configurations in r²SCAN, and then LDA, PBE0, ωB97M-V, Hartree–Fock, MP2 and CCSD(T), 2 runs (1 atoms): 54 to 101 s each on 16 vCPUs (AMD EPYC).", "all-electron runs of the pair at each distance in PySCF: a search of its configurations in r²SCAN, and then LDA, PBE0, ωB97M-V, Hartree–Fock, MP2 and CCSD(T) (2 atoms): 13,373 s on 32 vCPUs (AMD EPYC).", "a search of the pair's configurations, in all-electron Hartree–Fock in PySCF (2 atoms): 6,776 s on 32 vCPUs (AMD EPYC).", "all-electron runs of a free atom in PySCF, from each high-spin filling of its s and d orbitals: r²SCAN, LDA, PBE0, ωB97M-V, Hartree–Fock, MP2 and CCSD(T) (1 atoms): 120 s on 16 vCPUs (AMD EPYC).", "all-electron r²SCAN single points without spin in PySCF, of the pair and its atoms (2 atoms): 393 s on 16 vCPUs (AMD EPYC)."]}